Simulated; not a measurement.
{"reaction": "[ZrI4]2 → 2 ZrI4", "what": "Splitting the dimer of zirconium tetraiodide, in the gas", "about": "Each species is calculated as one uncharged molecule in vacuum, in its lowest form found, whatever its form in a real solid, liquid or vapour. Molecules are chosen to fill series, and some have never been made.", "series": ["Splitting the dimer of MI4, in the gas", "Splitting the dimer of ZrZ4, in the gas"], "method": {"program": "The DFT code, in Gaussian basis sets, with all electrons and scalar relativity (X2C).", "structures": "Shapes, conformers and spins were searched with the learned potential OrbMol-v2. The lowest few of each spin were then relaxed in PBE0-D3(BJ), which also gave the harmonic vibrations. That used x2c-TZVPPall on C and H, and the energies' basis on other atoms.", "energies": "Single points on those structures, each with a search for lower electronic states, in x2c-TZVPPall (quadruple zeta from K on) with added diffuse functions, and with no counterpoise correction. Open shells are unrestricted, and so is a singlet where that lowers it. Each species has the spin that is lowest in ωB97M-V, which is the main method. ωB97M(2) is a double hybrid.", "CCSD(T)": "On restricted Hartree–Fock orbitals, in x2c-TZVPPall, plus MP2's change on going to x2c-QZVPPall with added diffuse functions. Hf to Hg instead have cc-pwCVTZ-PP and cc-pwCVQZ-PP, with core potentials. The valence is correlated, with any shells just under it, and the rest is frozen. It isn't extrapolated to a complete basis.", "thermal_terms": "An ideal gas at 1 bar, of rigid rotors with PBE0-D3(BJ)'s unscaled harmonic vibrations. The entropy of modes under about 100 cm⁻¹ is damped by Grimme's formula. Only one conformer counts, so entropies and free energies of floppy molecules are rough. All the methods share these terms, and the spin–orbit shift.", "charges_and_bond_orders": "Intrinsic charges and spin populations come from the DFT code's own form of intrinsic atomic orbitals, and bond orders are Wiberg–Mayer indices in similar orbitals.", "spin_orbit_coupling": "Its shift is that of self-consistent two-component PBE0, in a triple-zeta basis with spin–orbit core potentials on heavy atoms. A light degenerate radical has its first-order lowering instead, and a free F, Cl or Br atom has its hydride's shift plus that lowering (an atom's from the DFT code's built-in PBE atom)."}, "check_against_measurements": "This reaction counts as unchecked, as the check had too few cases like it. On 20 measured enthalpies of splitting dimers (halides of Li, Na, K, Al, Ga, In, Sn and Fe, and Al2Me6), ωB97M-V is off by a mean of 5 kJ/mol (3.1%), and passes the marks that were set beforehand.", "check_of_the_search": "Of 139 random reactions that were searched again, with 2.5 times the effort and other random starts, 0 of 263 species and 2 of 32 saddles came out over 4 kJ/mol lower. The largest fall in a barrier was 41 kJ/mol (13%). The reaction enthalpies moved by a mean of 0.1 kJ/mol (0.04%). That leaves out 1 whose repeat hadn't ended.", "products_less_reactants": {"enthalpy_at_298_K_kJ_per_mol": {"ωB97M-V": 45.1, "PBE0-D3(BJ)": 49.1, "r²SCAN-D4": 14.1, "ωB97M(2)": 47.6, "CCSD(T)": 43.0}, "agreement": "The 5 values agree on its sign. They span 35 kJ/mol, or 78% of ωB97M-V's.", "its_parts_kJ_per_mol": {"ωB97M-V electronic energy": 48.7, "spin–orbit shift": 1.1, "PBE0-D3(BJ) zero-point energy": -1.3, "heating to 298 K": -3.4}, "PBE0-D3(BJ)_entropy_at_298_K_J_per_mol_K": 162, "ωB97M-V_Gibbs_energy_at_1_bar_kJ_per_mol": {"298 K": -3, "500 K": -40, "700 K": -76}, "D3(BJ)_dispersion's_part_of_PBE0's_value_kJ_per_mol": 49.9}, "ceilings_on_the_rate": {"method": "A rough ceiling, as no path was searched: the equilibrium constant, times the rate at which the two products would rejoin if every collision of hard spheres 5 Å across did so, and at most kT/h. A barrier to rejoining, a change of spin or the need to line up makes the real rate lower, perhaps by powers of ten. It's the forward rate alone, in the high-pressure limit, so a small molecule at a reactor's pressure can be far slower, and a surface far faster. The rates aren't checked against measurements, and an error of 10 kJ/mol changes one 8-fold at 300 °C. The methods share their entropies, whose error can be tenfold too, and isn't in the spread.", "200 °C": {"log10_of_the_rate_per_s": {"ωB97M-V": 12.9, "PBE0-D3(BJ)": 12.4, "r²SCAN-D4": 13.0, "ωB97M(2)": 12.6, "CCSD(T)": 13.0}, "spread_across_methods_in_powers_of_ten": 0.6, "at the cap that kT/h sets": ["r²SCAN-D4", "CCSD(T)"], "in_ωB97M-V": {"set_by": "the products' parting", "ΔH_kJ_per_mol": 42, "log10_of_the_prefactor_of_exp(−ΔH/RT)_per_s": 17.5}}, "300 °C": "In every method it's at the cap that kT/h sets, 10^13.1 per s, so the energies don't limit it.", "400 °C": "In every method it's at the cap that kT/h sets, 10^13.1 per s, so the energies don't limit it."}, "species": [{"species": "[ZrI4]2", "name": "zirconium tetraiodide dimer", "formula": "I8Zr2", "spin": "singlet", "starts_relaxed": {"by the learned potential": 56, "by DFT, until clearly higher": 5}, "in_PBE0-D3(BJ)": {"bonds_to_the_centre": [{"ligand": "I", "count": 2, "distances_Å": {"Zr–I": 2.713}, "bond_order": 1.1, "relaxed_force_constant_N_per_m": 145, "ligand's_intrinsic_charge_e": -0.23}, {"ligand": "I", "count": 1, "binds": "bridging", "distances_Å": {"Zr–I": [2.94, 2.972]}, "sum_of_those_bonds'_orders": 1.07, "ligand's_intrinsic_charge_e": -0.23}, {"ligand": "I", "count": 2, "distances_Å": {"Zr–I": 2.688}, "bond_order": 1.18, "relaxed_force_constant_N_per_m": 145, "ligand's_intrinsic_charge_e": -0.18}, {"ligand": "I", "count": 1, "distances_Å": {"Zr–I": 2.699}, "bond_order": 1.15, "relaxed_force_constant_N_per_m": 152, "ligand's_intrinsic_charge_e": -0.2}, {"ligand": "I", "count": 1, "binds": "bridging", "distances_Å": {"Zr–I": [2.777, 3.167]}, "sum_of_those_bonds'_orders": 1.21, "ligand's_intrinsic_charge_e": -0.16}, {"ligand": "I", "count": 1, "binds": "bridging", "distances_Å": {"Zr–I": [2.759, 3.205]}, "sum_of_those_bonds'_orders": 1.22, "ligand's_intrinsic_charge_e": -0.15}], "angles_degrees": {"I–Zr–I": [77, 82, 85, 87, 88, 93, 94, 101, 102, 156, 167, 168]}, "distance_between_the_centres_Å": 3.795, "bond_order_between_the_centres": 0.05, "centre's_charge_e": {"intrinsic": 0.76, "Bader": 2.0}, "dipole_moment_D": 1.2, "highest_filled_level_eV": -7.48, "orbital_gap_eV": 3.68, "zero_point_energy_kJ_per_mol": 15.6, "entropy_at_298_K_J_per_mol_K": 680, "strongest_harmonic_infrared_bands_[cm⁻¹,km/mol]": [[110, 6], [213, 105], [225, 6], [242, 169], [258, 87]], "atoms_Å": "Zr 0.000 0.000 0.000; I 2.220 -1.346 0.787; I -1.874 1.166 -1.942; I -1.928 -1.262 1.385; I 1.983 -1.196 -5.358; Zr 0.131 -0.009 -3.793; I -1.366 1.024 -5.796; I -0.257 -2.255 -2.208; I 1.938 1.319 -2.186; I 0.236 2.297 1.383"}}, {"species": "ZrI4", "name": "zirconium tetraiodide", "formula": "I4Zr", "spin": "singlet", "starts_relaxed": {"by the learned potential": 16, "by DFT, until clearly higher": 3}, "in_PBE0-D3(BJ)": {"bonds_to_the_centre": [{"ligand": "I", "count": 4, "distances_Å": {"Zr–I": 2.676}, "bond_order": 1.17, "relaxed_force_constant_N_per_m": 172, "ligand's_intrinsic_charge_e": -0.21}], "angles_degrees": {"I–Zr–I": [109, 110]}, "centre's_charge_e": {"intrinsic": 0.84, "Bader": 1.98}, "dipole_moment_D": 0.0, "highest_filled_level_eV": -7.91, "orbital_gap_eV": 4.91, "zero_point_energy_kJ_per_mol": 7.1, "entropy_at_298_K_J_per_mol_K": 421, "strongest_harmonic_infrared_bands_[cm⁻¹,km/mol]": [[262, 151]], "atoms_Å": "Zr 0.000 0.000 0.000; I 0.638 -2.595 0.143; I 0.110 0.806 -2.549; I 1.727 1.428 1.462; I -2.477 0.365 0.943"}}], "notes_on_the_results": {"remarks": ["The dimer is bridged by 3 I."]}, "run_times": ["search over shapes, conformers and spins, with the learned potential OrbMol-v2, 2 runs (5 to 10 atoms): 17 to 119 s each on 4 vCPUs (AMD EPYC).", "PBE0-D3(BJ) relaxations and vibrations, in the DFT code (10 atoms): 4,524 s on 16 vCPUs (AMD EPYC).", "single points in four functionals, with PBE0's charges and bond orders, in the DFT code (10 atoms): 347 s on 16 vCPUs (AMD EPYC).", "PBE0-D3(BJ) relaxations and vibrations, in the DFT code (5 atoms): 776 s on 8 vCPUs (AMD EPYC).", "single points in four functionals, with PBE0's charges and bond orders, in the DFT code (5 atoms): 173 s on 8 vCPUs (AMD EPYC).", "PBE0 single points without and with spin–orbit coupling, in the DFT code (10 atoms): 35 s on 16 vCPUs (AMD EPYC).", "CCSD(T) in a triple-zeta basis, and MP2 in a quadruple-zeta one, in the DFT code (10 atoms): 95 s on one H200.", "PBE0 single points without and with spin–orbit coupling, in the DFT code (5 atoms): 24 s on 4 vCPUs (AMD EPYC).", "CCSD(T) in a triple-zeta basis, and MP2 in a quadruple-zeta one, in the DFT code (5 atoms): 165 s on 16 vCPUs (AMD EPYC)."]}